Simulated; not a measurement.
{"formula": "Sc5W2C7", "space_group": "Cmmm", "property": "orbital make-up of the electronic states", "method": {"name": "r²SCAN, with Löwdin's projections of the states", "program": "our DFT code", "known_error": "In our tests on 61 crystals, our DFT code and VASP agreed within 0.05 eV on a centre and 1 point on a share nine times in ten, but another choice of orbitals often changes a share by 10 to 60% of itself, and typically moves a centre by 0.1 eV, or by 0.3 for an early metal's d and 0.7 for a metal's p."}, "notes": ["Our DFT code projects the states on free atoms' orbitals, made orthogonal by Löwdin's method, and our own script averages over energy, so counts and shares are approximate.", "A shell's centre is the mean energy of the middle 80% of its filled states, over all its element's atoms, and its marks are the means around their 10% and 90% points. Its count includes its share of the bonds, so a formally empty shell has one too.", "Energies are from the Fermi level, and states are counted down to −17 eV. A shell may have gaps between its marks, so its centre is a mean and needn't be a level. Weight in a distant band can pull a mark far out, and the centre too.", "Densities of states are of both spins, and are converged to about 5%, except beside narrow peaks and in dips. Those at the Fermi level are averaged over about 0.1 eV, so beside a steep edge they take in its tail.", "The rest of the states lies in shells that aren't named, such as most elements' outer s, or in no orbital, as between the atoms. Most metals' empty p shells aren't projected on, so their neighbours' counts and shares take in part of that weight.", "The d shell of Sc is wide enough to take in part of the neighbours' states, so its weight in the filled states and at the Fermi level can be too high.", "These states are calculated without spin–orbit coupling, which would split W 5d."], "values": {"filled_shells": {"Sc 3d": {"electrons_per_atom": 1.8, "centre_eV": -2.63, "lower_mark_eV": -8.1, "upper_mark_eV": -0.5}, "W 5d": {"electrons_per_atom": 4.7, "centre_eV": -3.35, "lower_mark_eV": -8.3, "upper_mark_eV": -0.6}, "C 2p": {"electrons_per_atom": 3.3, "centre_eV": -3.97, "lower_mark_eV": -8.0, "upper_mark_eV": -1.7}}, "states_at_the_fermi_level_per_eV_per_atom": 0.2, "mean_states_per_eV_per_atom_in_ranges_from_the_fermi_level": {"−1.5 to 0 eV": 0.4, "−0.3 to 0 eV": 0.19, "0 to 0.3 eV": 0.21, "0 to 1.5 eV": 0.24}, "shares_at_the_fermi_level_percent": {"Sc 3d": 45, "W 5d": 30, "C 2p": 18, "the rest": 7}, "states_at_the_fermi_level_per_eV_per_atom_of_its_element": {"Sc 3d": 0.25, "W 5d": 0.41, "C 2p": 0.07}}, "structure": {"cell": {"a": 7.89, "b": 13.839, "c": 3.219}, "sites": [["Sc", "2a", 0, 0, 0], ["Sc", "8q", 0.2086, 0.3722, 0.5], ["W", "4i", 0, 0.2133, 0], ["C", "2b", 0.5, 0, 0], ["C", "4e", 0.25, 0.25, 0], ["C", "4g", 0.3298, 0, 0], ["C", "4j", 0, 0.1177, 0.5]], "relaxed_in": "r²SCAN", "starting_structure": "a calculated one from the Open Quantum Materials Database"}, "ground_state": {"method": "r²SCAN", "program": "our DFT code", "energy_above_hull_meV_per_atom": 0, "magnetic_order": "none"}, "notes_on_the_results": {"notes": ["Within 1.5 eV of the Fermi level the density of states, per eV and atom and averaged over about 0.1 eV, is highest (0.69) at −0.65 eV. It stays above half of that from −1.23 to −0.33 eV. Within 1.5 eV of the Fermi level it is lowest (0.18) at −0.10 eV."]}, "run_times": {"this_property": ["Our DFT code, r²SCAN single point with density of states (14 atoms, 275 k-points, 2,000-point k-mesh for the density of states): 31 s on 16 vCPUs (AMD EPYC)."]}}